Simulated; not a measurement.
{"formula": "C12H5Cl2N5O7", "space_group": "P-1", "property": "refractive index and optical absorption", "method": {"name": "r²SCAN+rVV10 by independent particles, moved to HSE06's gap, without excitons, local fields, phonons or spin–orbit coupling", "program": "dft", "known_error": "In our tests on three crystals of molecules or rare-gas atoms the refractive index was 6 to 9% too high, partly because their relaxed cells are denser than the measured ones."}, "notes": ["Local fields, which are strong in a molecule or a molecular ion, would lower the index most along its bonds, and can halve the birefringence, though they hardly changed a carbonate's.", "The onsets rest on HSE06's gap, which is too narrow in such crystals, and leave out excitons, which lower a real edge and so take back much of that error, or reverse it. In our two tests, that gap lay 0.3 and 0.4 eV above the measured edge of absorption.", "Coordinates of k are in the reciprocal axes of the conventional cell.", "The remaining notes are on the crystal's structure and ground state.", "In a crystal of molecules, the gap in r²SCAN+rVV10 was typically 35 to 45% narrower than by G₀W₀ in our tests."], "structure": {"cell": {"a": 8.087, "b": 8.271, "c": 12.363, "alpha": 93.66, "beta": 101.22, "gamma": 120.32}, "sites": [["C", "2i", 0.1049, 0.2367, 0.0921], ["C", "2i", 0.1378, 0.3063, 0.9944], ["C", "2i", 0.2055, 0.1519, 0.1383], ["C", "2i", 0.23, 0.7946, 0.5798], ["C", "2i", 0.2341, 0.6956, 0.4864], ["C", "2i", 0.2418, 0.9676, 0.5772], ["C", "2i", 0.2392, 0.7685, 0.3888], ["C", "2i", 0.2519, 0.0379, 0.4785], ["C", "2i", 0.2447, 0.9391, 0.3787], ["C", "2i", 0.2661, 0.2874, 0.9414], ["C", "2i", 0.3421, 0.1402, 0.0917], ["C", "2i", 0.3691, 0.206, 0.9927], ["H", "2i", 0.0026, 0.248, 0.132], ["H", "2i", 0.0615, 0.3735, 0.9574], ["H", "2i", 0.2459, 0.0492, 0.6507], ["H", "2i", 0.2329, 0.5643, 0.4892], ["H", "2i", 0.4225, 0.0778, 0.1302], ["O", "2i", 0.0393, 0.0855, 0.2769], ["O", "2i", 0.1268, 0.6276, 0.201], ["O", "2i", 0.2103, 0.2787, 0.5441], ["O", "2i", 0.3376, 0.7838, 0.9874], ["O", "2i", 0.393, 0.3305, 0.4276], ["O", "2i", 0.3538, 0.6006, 0.3094], ["O", "2i", 0.4708, 0.1365, 0.8442], ["N", "2i", 0.1656, 0.0752, 0.2387], ["N", "2i", 0.2401, 0.6578, 0.2916], ["N", "2i", 0.2871, 0.2302, 0.4835], ["N", "2i", 0.2657, 0.0025, 0.2785], ["N", "2i", 0.4885, 0.8139, 0.0543], ["Cl", "2i", 0.2131, 0.7003, 0.7002], ["Cl", "2i", 0.2989, 0.3723, 0.8197]], "relaxed_in": "r²SCAN+rVV10", "starting_structure": "a measured one from the Crystallography Open Database"}, "values": {"refractive_index_at_long_wavelengths": 1.96, "electronic_permittivity": 3.82, "refractive_index_at_589_nm": 2.08, "refractive_index_at_589_nm_by_polarisation": {"at 62° from a": 1.68, "at 29° from a": 2.08, "at 28° from c": 2.42}, "birefringence_at_long_wavelengths": 0.569, "birefringence_at_589_nm": 0.734, "abbe_number": 8.0, "onset_of_direct_absorption_at_1_per_μm_eV": 3.09, "onset_above_band_gap_eV": 0.04, "onset_of_direct_absorption_at_10_per_μm_eV": 3.11, "direct_absorption_at_589_nm_per_μm": 0, "efficiency_of_an_ideal_solar_cell_0.5_μm_thick_by_direct_absorption_percent": 3.5}, "ground_state": {"method": "r²SCAN+rVV10", "program": "dft", "energy_above_hull_meV_per_atom": 626, "magnetic_order": "none"}, "notes_on_the_results": {"notes": ["Every transition is moved up by 0.77 eV, which makes the least direct gap 3.09 eV, as in HSE06. The band gap in HSE06 is 3.05 eV, and without phonons nothing is absorbed between the two.", "The transition across r²SCAN+rVV10's least direct gap, at the zone-boundary point k = (0.5, −0.5, 0), is weak: its Kane energy 2|p|²/m is 0.70 eV, as a mean over polarisations. The first transition at that point whose mean Kane energy is 1 eV or more lies 2.41 eV higher. But absorption is strong just above that gap, so the transition across the least direct gap doesn't describe the edge.", "Some polarisation reaches 1 per μm at 3.09 eV, and at 3.25 eV all of them do, a spread of 0.16 eV. The first polarisation lies at 30° from c and the last at 59° from a, 88° apart.", "Up to 10 eV, the mean ε₂, smoothed by 0.1 eV, has peaks of 4.0 at 3.3 eV, 3.3 at 4.2 eV, 3.5 at 5.6 eV and 3.8 at 6.1 eV.", "Sunlight (AM1.5G) offers 1.6 mA/cm² above the band gap of 3.05 eV, of which a film 500 nm thick on a mirror, with no reflection at its front, absorbs 1.4. With only the radiative loss of a perfect absorber with that gap, a film's efficiency would be 3.5%."]}, "run_times": {"this_property": ["HSE06 single point with band energies (62 atoms, 18 k-points, bands at 7 k-points): 56 s on 32 vCPUs (Intel Xeon).", "r²SCAN+rVV10 single point with independent-particle optics (62 atoms, 32 k-points, 293 bands, k·p interpolation between the k-points): 42 s on 16 vCPUs (AMD EPYC).", "r²SCAN+rVV10 single point with independent-particle optics (62 atoms, 32 k-points, 1 k-point for the optics, 82 empty bands): 81 s on 16 vCPUs (Intel Xeon).", "Together these used 63 vCPU-minutes."]}}